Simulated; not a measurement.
{"material": "amorphous Al₇₂Ti₁₉Mg₉ oxide", "nominal_atomic_percent": {"Al": 28.24, "Mg": 3.53, "O": 60.78, "Ti": 7.45}, "how_its_cells_were_made": "The learned potential PET-MAD-S 1.6 cooled 6 melts of about 99 atoms (starting temperature 2900 to 3600 K) at 65 to 78 K/ps, with its pressure corrected to DFT's, to 45% of their starting temperature, and then to 300 K in a few ps. VASP, in r²SCAN+rVV10 without spin, then relaxed each glass's atoms and volume at 0 K. Springs kept the hot anions from pairing. So fast a quench leaves more disorder than a real glass has, and the composition may really crystallise or unmix.", "cell": "Number 4 of 6. One cell's values scatter about the glass's.", "atoms_in_the_cell": {"Al": 28, "Mg": 3, "O": 61, "Ti": 8}, "structure": {"method": "A learned potential's quench, last relaxed in r²SCAN+rVV10 by our DFT code.", "cubic_cell_side_angstrom": 10.381, "positions_angstrom": {"Al": [[1.23, 2.19, 0.1], [5.11, 1.99, 2.13], [0.04, 0.8, 4.06], [1.81, 8.98, 4.52], [4.61, 8.69, 3.41], [0.64, 3.64, 4.97], [8.21, 1.31, 2.1], [9.52, 8.69, 2.58], [6.59, 3.54, 6.04], [9.02, 1.11, 9.45], [8.49, 5.69, 4.49], [7.74, 0.68, 6.22], [7.47, 4.33, 1.55], [0.74, 4.57, 7.77], [8.64, 5.68, 7.19], [6.18, 4.65, 8.98], [2.94, 1.35, 7.56], [4.87, 1.36, 5.04], [0.98, 9.64, 0.15], [3.0, 5.38, 9.11], [3.6, 7.34, 6.54], [6.1, 8.96, 5.62], [1.01, 7.7, 7.51], [9.16, 8.4, 5.44], [5.48, 4.71, 3.34], [2.99, 8.09, 9.56], [3.66, 0.64, 10.06], [9.09, 4.07, 9.84]], "Mg": [[4.7, 6.5, 0.72], [2.33, 1.6, 2.61], [2.73, 6.07, 3.48]], "O": [[5.46, 8.62, 1.84], [1.59, 0.56, 6.83], [5.45, 0.27, 10.02], [4.78, 8.0, 9.55], [4.51, 5.93, 2.61], [4.17, 1.99, 3.59], [9.51, 0.84, 5.58], [2.88, 6.93, 8.09], [6.47, 0.83, 2.22], [6.63, 1.86, 5.42], [2.79, 9.56, 0.14], [9.44, 6.93, 9.89], [7.35, 3.89, 10.15], [0.41, 2.48, 3.66], [2.49, 1.88, 9.22], [5.28, 4.1, 4.96], [0.07, 8.63, 4.23], [2.14, 8.28, 6.13], [8.54, 1.13, 7.79], [1.43, 3.31, 1.46], [0.64, 3.26, 6.61], [7.96, 8.52, 1.48], [0.24, 6.17, 7.09], [0.03, 0.08, 9.17], [1.71, 0.25, 3.99], [1.04, 0.77, 1.11], [2.29, 4.2, 4.53], [8.12, 0.69, 0.45], [1.19, 8.2, 9.23], [0.36, 8.37, 1.32], [2.99, 8.11, 3.56], [8.62, 7.28, 3.39], [3.77, 1.6, 1.13], [3.85, 2.15, 6.29], [5.88, 3.57, 2.05], [3.67, 6.01, 5.47], [4.64, 5.1, 9.68], [2.73, 6.67, 0.27], [5.13, 8.1, 6.83], [9.35, 4.92, 1.02], [7.19, 8.96, 9.42], [3.85, 10.35, 8.25], [8.01, 4.54, 5.84], [9.95, 2.55, 9.91], [7.28, 6.1, 8.47], [9.25, 0.13, 2.89], [10.01, 4.85, 4.1], [6.8, 6.24, 0.92], [7.2, 5.33, 3.23], [8.57, 3.01, 2.24], [6.33, 10.22, 7.02], [10.05, 8.84, 6.94], [4.9, 9.98, 4.67], [8.44, 6.88, 5.87], [1.24, 5.02, 9.5], [1.09, 5.82, 2.14], [5.92, 3.72, 7.58], [9.33, 4.45, 8.22], [2.74, 4.43, 7.56], [7.78, 9.45, 5.27], [5.98, 7.76, 4.18]], "Ti": [[10.32, 0.28, 7.24], [5.46, 9.34, 8.42], [7.75, 7.24, 9.92], [6.61, 9.85, 0.76], [6.92, 7.3, 2.59], [3.51, 4.2, 5.89], [0.79, 6.56, 0.5], [0.05, 4.07, 2.33]]}}, "density": {"method": "The volume that VASP's r²SCAN+rVV10 gave after the learned potential's quench.", "known_error": "It was 4% from the measured density (root mean square) in 45 oxide glasses and dense films.", "g_per_cm3": 3.25}, "thermal_conductivity": {"method": "Calculated by the harmonic theory of Allen and Feldman, in r²SCAN+rVV10 without spin, by our plane-wave PAW DFT code. That relaxed the cell's atoms again at its volume, to 0.003 eV/Å, and found its force constants by perturbation theory, at 500 eV and Γ. They were interpolated to 4×4×4 wavevectors, with the long-ranged forces of the Born charges. A mode's diffusivity sums its couplings to the others by the heat flux, and we gave that sum's delta function a Gaussian's standard deviation of 1.4 meV, which is four spacings of the lower half of the modes. The modes have Bose–Einstein statistics, and the structure is frozen at every temperature. Anharmonicity, the long free paths of sound waves, any electrons' heat and a film's interfaces are left out.", "known_error": "It usually reads low, and it failed its check on films. For about 55 bulk oxide glasses at room temperature, it gave a median 0.8 of the measured value, and 0.65 to 1.1 for eight in ten. About a quarter of those were measured as diffusivities, which we multiplied by our own heat capacities. For 19 oxide and nitride films the median was 0.8 too, but that range was 0.5 to 1.6, and it predicted the changes between one laboratory's films no better than assuming none. In–Zn and In–Ga–Zn oxides read 0.45 to 0.75, and no oxide of Hf or Zr could be checked. Other temperatures are nearly unchecked, and the cold values can be much lower still, as Si₃N₄'s was at 100 K.", "at_300_k_w_per_m_k": 1.3, "along_x_y_and_z_at_300_k_w_per_m_k": [1.34, 1.16, 1.39], "by_temperature_w_per_m_k": {"100 K": 0.515, "150 K": 0.803, "200 K": 1.02, "250 K": 1.18, "300 K": 1.3, "400 K": 1.45, "500 K": 1.54, "600 K": 1.59}}, "dielectric_response": {"method": "Perturbation theory in r²SCAN+rVV10 by our DFT code, on a shifted 2×2×2 mesh, with the ions' part from the harmonic modes at Γ. One soft mode can dominate that part in a cell.", "known_error": "These weren't themselves checked against measurements. In 356 oxide cells both constants were a median 2% above those of a method in VASP, whose static constant erred by about 25% against measured oxides. That one was 1.6 to 1.8 times too high for five of nine films with much La or Zr, and only 0.4 to 0.6 of the four highest measured constants, those of Nb₂O₅, SrTa₂O₆, LaLuO₃ and a bismuth borate.", "electronic_dielectric_constant": 3.28, "static_dielectric_constant": 10.2, "mean_born_charges_e": {"Al": 2.82, "Mg": 2.18, "O": -1.96, "Ti": 4.23}}, "run_times": ["r²SCAN+rVV10 relaxation, perturbation theory with a field and Allen–Feldman sums in our DFT code (100 atoms): 375 s on 16 vCPUs (AMD EPYC)."]}